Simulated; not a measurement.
{"formula": "BaClF", "space_group": "P4/nmm", "property": "sound speeds, the Debye temperature, and rough estimates of the thermal conductivity", "method": {"name": "Christoffel's equation for sound, starting from the crystal as relaxed in revPBE", "program": "dft", "run_in": "revPBE", "by_quantity": ["Debye temperature, longitudinal speed of sound, transverse speed of sound: revPBE, from the elastic constants"], "in_general": "The elastic constants, from strained cells in the ground state's own method, give the speeds and the Debye temperature. Cahill's model gives the conductivity of a glass, and Slack's formula a rough one for the crystal, with no scattering calculated and the anharmonicity guessed from Poisson's ratio. In our test on 51 measured crystals, with r²SCAN's elastic constants, Slack's was typically off by a factor of 2.6, either way. The ground state's own program gives the stresses. Our own scripts fit the elastic constants to them, and apply the published formulas."}, "structure": {"origin_choice": 2, "cell": {"a": 4.497, "c": 7.453}, "sites": [["Ba", "2c", 0.25, 0.25, 0.2031], ["Cl", "2c", 0.25, 0.25, 0.6464], ["F", "2a", 0.75, 0.25, 0]], "relaxed_in": "revPBE", "starting_structure": "a measured one from the Crystallography Open Database"}, "values": {"longitudinal_sound_speed_of_a_polycrystal_in_km/s": 3.62, "shear_sound_speed_of_a_polycrystal_in_km/s": 1.91, "Debye_mean_of_the_sound_speeds_in_km/s": 2.14, "highest_sound_speed_in_any_direction_in_km/s": 3.73, "lowest_sound_speed_in_any_direction_in_km/s": 1.7, "acoustic_impedance_of_a_polycrystal_in_MRayl": 15.3, "Debye_temperature_from_the_elastic_constants_in_K": 217, "least_lattice_thermal_conductivity_at_300_K_by_Cahill's_model_in_W/(m_K)": 0.46, "lattice_thermal_conductivity_at_300_K_by_Slack's_formula_in_W/(m_K)": 1.8}, "notes_on_the_results": {"notes": ["Sound, from the elastic constants by the DFT code's revPBE: in a polycrystal 3.62 km/s lengthwise and 1.91 in shear, from a bulk modulus of 34.6 GPa, a shear modulus of 15.5 GPa and a density of 4.23 g/cm³. Its acoustic impedance is 15.3 MRayl.", "The three waves' speeds in km/s are 3.73, 1.99 and 1.93 along a; 3.37, 1.93 and 1.93 along c. Over all directions they range from 1.70 to 3.73.", "Debye temperature: 217 K, from a mean speed of 2.14 km/s, which is over the single crystal's directions and weights the slowest waves most.", "Cahill's model gives 0.46 W/(m K) at 300 K for the conductivity that its lattice would have as a glass, which is roughly the least that it could have.", "Slack's formula gives 1.8 W/(m K) at 300 K, for 6 atoms in the primitive cell and a Grüneisen parameter of 1.81, which is only guessed from Poisson's ratio, 0.31. No scattering of phonons was calculated."]}, "run_times": {"this_calculation": ["revPBE relaxation in a fixed cell for the elastic constants, 5 runs (6 atoms, 128 k-points): from 4 s (1 step) to 15 s (5 steps) on 4 vCPUs (AMD EPYC), summing to 51 s."]}}